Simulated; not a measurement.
{"formula": "C8H14N2O5", "space_group": "Cc", "property": "orbital make-up of the electronic states", "method": {"name": "r²SCAN+rVV10, with Löwdin's projections of the states", "program": "our DFT code", "known_error": "In our tests on 61 crystals, our DFT code and VASP agreed within 0.05 eV on a centre and 1 point on a share nine times in ten, but another choice of orbitals often changes a share by 10 to 60% of itself, and typically moves a centre by 0.1 eV, or by 0.3 for an early metal's d and 0.7 for a metal's p."}, "notes": ["Our DFT code projects the states on free atoms' orbitals, made orthogonal by Löwdin's method, and our own script averages over energy, so counts and shares are approximate.", "A shell's centre is the mean energy of the middle 80% of its filled states, over all its element's atoms, and its marks are the means around their 10% and 90% points. Its count includes its share of the bonds, so a formally empty shell has one too.", "Energies are from the valence-band top, and states are counted down to −12 eV. A shell may have gaps between its marks, so its centre is a mean and needn't be a level. Weight in a distant band can pull a mark far out, and the centre too.", "The shares of the highest filled and the lowest empty state are means over any states that are degenerate with them. Those within 0.3 eV can differ, since a flatter band nearby can outweigh that state.", "The rest of the states lies in shells that aren't named, such as most elements' outer s, or in no orbital, as between the atoms.", "The remaining notes are on the crystal's structure and ground state.", "In a crystal of molecules, the gap in r²SCAN+rVV10 was typically 35 to 45% narrower than by G₀W₀ in our tests."], "caution": "Some of these results are doubtful; see the notes after them.", "structure": {"cell": {"a": 5.2, "b": 18.807, "c": 9.926, "beta": 95.4}, "sites": [["C", "4a", 0, 0.0523, 0], ["C", "4a", 0.0424, 0.253, 0.7193], ["C", "4a", 0.1949, 0.0887, 0.9215], ["C", "4a", 0.2131, 0.3296, 0.2068], ["C", "4a", 0.2469, 0.4094, 0.8455], ["C", "4a", 0.2575, 0.443, 0.7091], ["C", "4a", 0.4032, 0.2437, 0.3496], ["C", "4a", 0.4778, 0.4129, 0.6364], ["H", "4a", 0.0379, 0.2539, 0.9404], ["H", "4a", 0.0587, 0.305, 0.6731], ["H", "4a", 0.059, -0.0036, 0.0117], ["H", "4a", 0.0616, 0.4079, 1.0034], ["H", "4a", 0.0704, 0.4347, 0.6509], ["H", "4a", 0.158, 0.0808, 0.2011], ["H", "4a", 0.1022, 0.3203, 0.3978], ["H", "4a", 0.2349, 0.2293, 0.7381], ["H", "4a", 0.2765, 0.5005, 0.7231], ["H", "4a", 0.2834, 0.196, 0.3519], ["H", "4a", 0.3357, 0.091, 0.7495], ["H", "4a", 0.3147, 0.448, 0.438], ["H", "4a", 0.4143, 0.3139, 0.0433], ["H", "4a", 0.4516, 0.3555, 0.6221], ["O", "4a", 0.0596, 0.3778, 0.161], ["O", "4a", 0.0524, 0.4314, 0.9121], ["O", "4a", 0.1917, 0.0676, 0.7943], ["O", "4a", 0.345, 0.1337, 0.972], ["O", "4a", 0.4052, 0.3654, 0.8912], ["N", "4a", 0.2417, 0.3074, 0.3364], ["N", "4a", 0.3708, 0.2926, 0.1328]], "relaxed_in": "r²SCAN+rVV10", "starting_structure": "a measured one from the Crystallography Open Database"}, "values": {"filled_shells": {"C 2p": {"electrons_per_atom": 2.5, "centre_eV": -5.29, "lower_mark_eV": -8.7, "upper_mark_eV": -2.8}, "H 1s": {"electrons_per_atom": 0.6, "centre_eV": -5.78, "lower_mark_eV": -10.3, "upper_mark_eV": -2.3}, "O 2p": {"electrons_per_atom": 4.7, "centre_eV": -4.09, "lower_mark_eV": -8.4, "upper_mark_eV": -1.3}, "N 2p": {"electrons_per_atom": 3.9, "centre_eV": -5.12, "lower_mark_eV": -10.6, "upper_mark_eV": -0.3}}, "shares_within_0.3_eV_of_the_valence_band_top_percent": {"N 2p": 72, "H 1s": 14, "C 2p": 9, "O 2p": 3, "the rest": 3}, "shares_within_0.3_eV_of_the_conduction_band_bottom_percent": {"C 2p": 51, "O 2p": 31, "H 1s": 10, "N 2p": 1, "the rest": 7}, "shares_of_the_highest_filled_state_percent": {"N 2p": 71, "H 1s": 14, "C 2p": 10, "O 2p": 3, "the rest": 3}, "shares_of_the_lowest_empty_state_percent": {"C 2p": 50, "O 2p": 31, "H 1s": 10, "N 2p": 1, "the rest": 8}}, "ground_state": {"method": "r²SCAN+rVV10", "program": "our DFT code", "energy_above_hull_meV_per_atom": 119, "magnetic_order": "none"}, "notes_on_the_results": {"notes": ["What a shell has below the lowest energy that is counted, as in the 2s bands of N, O and F, is left out, so its count can be short. That limit may run through a band here, so the marks and centres of H 1s and N 2p may depend on it.", "The remaining notes are on the crystal's structure and ground state.", "Its volume ends 6% smaller than in the measured structure from which it began. The calculation leaves out thermal and zero-point expansion."]}, "run_times": {"this_property": ["Our DFT code, r²SCAN+rVV10 single point with density of states (58 atoms, 75 k-points, 726-point k-mesh for the density of states): 2.5 min on 16 vCPUs (AMD EPYC)."]}}